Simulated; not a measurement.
{"formula": "Pb3GeO5", "space_group": "P2_1", "property": "point defect", "of": {"defect": "N on O's site", "site": ["O", "2a", 0.3296, 0.0904, 0.3058]}, "method": {"name": "r²SCAN supercell at one k-point, searched from several starting structures in PBEsol, corrected for its size, and set against HSE06's band edges", "program": "VASP 6.6.1, with our DFT code for the band edges and the permittivity, and pydefect 0.10.1 for the correction", "known_error": "Twenty-four acceptors' levels were 0.26 eV from measured ones on average, and mostly too deep; formation energies were 0.5 eV off for Schottky and Frenkel pairs, nearly all in halides, and a like calculation of neutral oxygen vacancies was 0.8 eV off."}, "notes": ["N₂ and O₂ are taken as no richer than at 1000 K and 1 bar, and all else is at 0 K.", "The remaining notes are on the crystal's structure and ground state.", "The gap in r²SCAN is typically 20 to 30% too narrow, by our tests.", "With spin–orbit coupling a gap in r²SCAN is usually too narrow, so it needn't be nearer the real one than the gap without."], "caution": "Some of these results are doubtful; see the notes after them.", "structure": {"cell": {"a": 5.314, "b": 10.552, "c": 5.543, "beta": 93.17}, "sites": [["Pb", "2a", 0.0058, 0, 0.019], ["Pb", "2a", 0.0146, 0.7332, 0.4953], ["Pb", "2a", 0.476, 0.2487, 0.0526], ["Ge", "2a", 0.4758, 0.0082, 0.5536], ["O", "2a", 0.1248, 0.6936, 0.8933], ["O", "2a", 0.2, 0.5434, 0.4029], ["O", "2a", 0.3332, 0.0691, 0.8109], ["O", "2a", 0.3296, 0.0904, 0.3058], ["O", "2a", 0.4265, 0.8446, 0.5323]], "relaxed_in": "r²SCAN", "starting_structure": "a measured one from the Crystallography Open Database"}, "values": {"host_band_gap_eV": 3.31, "stable_charges": null, "transition_levels": [{"charges": "+3/+1", "above_valence_band_eV": null, "below_conduction_band_eV": null}, {"charges": "+1/0", "above_valence_band_eV": null, "below_conduction_band_eV": null}, {"charges": "0/-1", "above_valence_band_eV": 0.99, "below_conduction_band_eV": 2.31}], "formation_energy_with_fermi_level_at_valence_band_top_eV": {"+3": 1.84, "+2": 2.54, "+1": null, "0": 3.05, "-1": 4.04}, "formation_energy_with_fermi_level_in_mid_gap_eV": 2.39, "growth_for_these_energies": {"favours_the_defect": "most", "chemical_potentials_from_elements_at_0_K_eV": {"N": -1.03, "O": -2.51}, "in_equilibrium_with": ["N₂ gas at 1000 K and 1 bar", "elemental Pb", "solid Pb₅Ge₃O₁₁ from the Materials Project"]}, "unpaired_electrons": {"+3": 2, "+1": 0, "0": 1, "-1": 0}, "capture_of_a_carrier": {"charge_before": 0, "captures": "electron", "zero_phonon_line_eV": 2.31, "relaxation_energy_eV": 0.82, "mean_phonon_energy_meV": 40, "huang_rhys_factor": 20.4, "classical_barrier_to_nonradiative_capture_eV": 0.67, "emission_peak_if_radiative_eV": 1.49, "emission_width_at_300_K_eV": 0.53}}, "ground_state": {"method": "r²SCAN", "program": "our DFT code", "energy_above_hull_meV_per_atom": 0, "magnetic_order": "none"}, "notes_on_the_results": {"notes": ["Charges from +3 to −1 were calculated, in a supercell of 72 atoms whose images lie 11.1 Å apart. There, at one mean-value k-point, away from Γ, VASP relaxed 20 defect structures with PBEsol, and then, with r²SCAN, the best at each charge that the defect held. A relaxation stops, often at its first step in the second functional, once it is predicted to gain under 4 meV more in the first or 8 meV in the second, and that gain is counted. One that runs out of steps may have up to 50 meV left. The size correction (after Kumagai and Oba) uses a static permittivity of 12 to 28 by axis. Of three sites it is on the one that is lowest at a charge of −1, by 0.07 and 0.40 eV in PBEsol. Its other charges were started only there, and on another site its levels may differ. Of the five sites that O has, only three were calculated.", "Aligned by the mean electrostatic potential, HSE06's valence-band top lies 0.41 eV below r²SCAN's, and its conduction-band bottom 0.14 eV above r²SCAN's, whose gap is 2.76 eV with the supercell's settings. These values leave out spin–orbit coupling, which narrows the ground state's gap by 0.17 eV. Unless it is said below, a deep level stays put while those edges move, so its depth changes by that edge's shift.", "At a charge of −1, it has 1 Ge at 1.81 Å and 3 Pb at 2.27 to 2.38 Å, where O had 1 Ge at 1.77 Å and 2 Pb at 2.34 to 2.47 Å. At a charge of 0, with one unpaired electron and 65% of the atoms' spin on one N, it has 1 Ge at 1.86 Å and 3 Pb at 2.38 to 2.51 Å, where O had 1 Ge at 1.77 Å and 3 Pb at 2.34 to 2.66 Å. At a charge of +3, with two unpaired electrons and 85% of the atoms' spin on one N and one O, it has 1 O at 1.25 Å, where O had 1 Ge at 1.77 Å and 1 Pb at 2.34 Å (of which 1 Pb is now 2.90 Å away and 1 Ge is now 2.00 Å away), and lies 0.5 Å off the site, and one O atom has moved 1.6 Å towards the defect's site.", "At a charge of 0 the defect can capture an electron from the conduction-band bottom, which frees 2.31 eV. The atoms then move, by 5.2 amu^½ Å in mass-weighted distance, and give 0.82 eV to phonons, so the emission peaks at 1.49 eV. Of that relaxation, 0.27 eV is the correction for the cell's size, mostly for the ions' polarisation beyond it. The motion and its forces are only those within the cell. By the forces that set off that motion, the phonons' mean energy is 40 meV, and so the Huang–Rhys factor is 20. That makes the band 0.43 eV wide at half its height in the cold, and 0.53 eV at 300 K. The two states' parabolas cross 0.67 eV up, which is the classical barrier to capture without light. Any error in HSE06's gap passes into these energies. Stiff modes rule the phonons' mean energy, so the Huang–Rhys factor is a lower bound. In our tests in GaN, this method's emission peaks were 0.15 to 0.9 eV too low.", "The closed shell at a charge of +1 came out unstable beside a stable open one, from whose structure it wasn't started. So a lower form or spin of it may have been missed, and its energy and levels aren't settled.", "These numbers aren't settled, and are only for information. The charges that came out stable are +3, 0 and −1. With the Fermi level at the valence-band top, the formation energy came out at 2.77 eV at a charge of +1. Counted from the valence-band top, the runs put the level (+3/0) at 0.40 eV.", "Its structure at a charge of +1 isn't described here, and may differ by bonds that are broken or made. Each charge's spin was chosen at a k-point that splits degenerate levels, and in PBEsol unless another came close there, so a higher one may be the true one. Only the nearest neighbours are listed, so longer bonds may be left out. In such a compound of Pb, HSE06's gap may be too wide as well as too narrow, and the levels' depths err with it. The edges' error also passes into the formation energies of charged states, and of those with a shallow or localised carrier.", "The remaining notes are on the crystal's structure and ground state.", "Learned potentials relaxed some other structures of this formula and put them higher, and DFT didn't calculate them, so one may still be lower."]}, "run_times": {"this_property": ["Our DFT code, r²SCAN single point (18 atoms, 36 k-points): 20 s on 4 vCPUs (Intel Xeon 6975P-C).", "Our DFT code, HSE06 single point with band energies (18 atoms, 45 k-points, bands at 2 k-points): 2.7 min on 16 vCPUs (AMD EPYC).", "Our DFT code, r²SCAN single point with band energies (18 atoms, 64 k-points, bands at 4 k-points): 16 s on 4 vCPUs (AMD EPYC).", "Our DFT code, r²SCAN DFPT Γ-point phonons, permittivity and Born charges with their ground state (18 atoms, 48 k-points, further k-points of its own for the field's response): 83 s on 16 vCPUs (AMD EPYC).", "pydefect, finite-size charge corrections, 24 runs: 2 to 3 s each on 4 vCPUs (AMD EPYC), summing to 51 s.", "Its runs, timed or not, include those on the perfect crystal, and any on an element, but not those behind its hull of competing phases."]}}